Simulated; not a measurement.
{"material": "amorphous Ti₀.₇Zn₀.₃O₁.₂₄N₀.₃₁ on GaN", "family": "amorphous insulators on GaN and silicon carbide", "design": {"channel": "GaN", "host": "Ti", "guest": "Zn", "share": 0.3, "nitrogen": 0.2}, "what": "one periodic stack of amorphous Ti₀.₇Zn₀.₃O₁.₂₄N₀.₃₁ and GaN(0001), with two interfaces", "formula": "Ga120Ti33Zn14H18N136O65", "method": "Quenched from the melt with the learned potential PET-MAD, and partly relaxed in r²SCAN with the channel's inner planes held. The barriers use this stack's line-up, HSE06 edges for the channel, and dielectric-dependent PBE0 edges for the vibrating glass. The channel is two mirrored halves, whose backs are capped with hydrogen and face each other across a gap.", "check_against_measurements": {"summary": "Barriers for holes were compared with 18 photoemission values from three groups, mostly of simple oxides on GaN. A change of insulator within one group's values was 0.63 eV off, against 1.03 eV for predicting no change, but among the metal oxides alone it was hardly better than predicting no change. Barriers for electrons failed the same check (1.6 eV off, no better than no change), and oxynitrides, the interface's own dipole and the other properties are unchecked.", "properties": {"barrier for holes": {"bar": "missed, with an error in a change of 0.63 eV, where 0.5 was allowed and predicting no change gives 1.03", "least_change_taken_as_resolved": "0.65 eV"}}, "failed": {"barrier for electrons": "an error in a change of 1.63 eV, against a bar of 0.50 and 1.60 for predicting no change"}}, "known_limit": "Against 12 measured cases on GaN and SiC, ten of this method's conduction edges were within about 0.8 eV, as often high as low. MgO's was about 3 eV too low, and that of an oxide of Al and Ti 1.5 eV too high. So a change in the barrier for electrons between insulators was no better than predicting none.", "caveats": ["By our own rule, a cell is partly crystallised if its cations' strongest Bragg peak is over half a perfect crystal's. Glassy ones have 0.15 to 0.4 of it, and some lie between.", "The hybrid's gaps of these glasses can miss those of real films by about 2 eV either way. Silica's is 9.9 eV against a measured 8.9 (Afanas'ev and Stesmans, 2000), and MgO's barriers on GaN are 2.3 eV for holes and 0.1 for electrons, against a measured 1.2 and 2.8 (Supardan and colleagues, 2019)."], "against_photoemission": "This very pair wasn't compared. In the check's TiO₂ on GaN, the insulator's conduction edge over the channel's valence edge is 0.53 eV above one group's measured value, and the barrier for holes is 0.34 eV above one group's measured value. Nitrogen moves the valence edge, and this design may miss by another amount.", "quench_ps": 13.8, "partly_crystallised": false, "strongest_bragg_peak_of_the_cations": 0.296, "barriers_ev": {"electrons": 0.654, "holes": -0.221}, "r2scan_gap_at_one_k_point_ev": 1.902, "largest_force_left_ev_angstrom": 0.092, "structure_from_learned_potential": {"lattice_angstrom": [[9.567, 5.524, 0.0], [-9.567, 5.524, 0.0], [0.0, 0.0, 46.673]], "sites_fractional": [["Ga", 0.9985, 0.503, 0.6004], ["Ga", 0.1689, 0.8388, 0.5998], ["Ga", 0.9944, 0.0008, 0.6011], ["Ga", 0.1625, 0.3325, 0.5994], ["Ga", 0.333, 0.6717, 0.602], ["Ga", 0.3328, 0.171, 0.6003], ["Ga", 0.4956, 0.4993, 0.6049], ["Ga", 0.664, 0.8383, 0.6015], ["Ga", 0.4974, 0.0029, 0.6005], ["Ga", 0.664, 0.337, 0.6003], ["Ga", 0.8327, 0.6674, 0.602], ["Ga", 0.832, 0.1702, 0.599], ["N", 0.1671, 0.6699, 0.5873], ["N", 0.3334, 0.0053, 0.5862], ["N", 0.1624, 0.1648, 0.587], ["N", 0.3328, 0.503, 0.589], ["N", 0.4978, 0.8355, 0.5872], ["N", 0.4984, 0.339, 0.5872], ["N", 0.663, 0.6677, 0.5901], ["N", 0.8307, 0.0018, 0.5868], ["N", 0.6646, 0.1701, 0.5876], ["N", 0.8312, 0.5019, 0.587], ["N", 0.9981, 0.8357, 0.5879], ["N", 0.9978, 0.336, 0.5861], ["Ga", 0.1671, 0.667, 0.5455], ["Ga", 0.3334, 0.0008, 0.545], ["Ga", 0.166, 0.1658, 0.5453], ["Ga", 0.3343, 0.5009, 0.5463], ["Ga", 0.4996, 0.8334, 0.5455], ["Ga", 0.4997, 0.3346, 0.5456], ["Ga", 0.6657, 0.6661, 0.5467], ["Ga", 0.8332, 0.9999, 0.5452], ["Ga", 0.6661, 0.1671, 0.5454], ["Ga", 0.8332, 0.5004, 0.5454], ["Ga", 0.9996, 0.8336, 0.5457], ["Ga", 0.9999, 0.3339, 0.5448], ["N", 0.0, 0.5, 0.5318], ["N", 0.1667, 0.8333, 0.5318], ["N", 0.0, 0.0, 0.5318], ["N", 0.1667, 0.3333, 0.5318], ["N", 0.3333, 0.6667, 0.5318], ["N", 0.3333, 0.1667, 0.5318], ["N", 0.5, 0.5, 0.5318], ["N", 0.6667, 0.8333, 0.5318], ["N", 0.5, 0.0, 0.5318], ["N", 0.6667, 0.3333, 0.5318], ["N", 0.8333, 0.6667, 0.5318], ["N", 0.8333, 0.1667, 0.5318], ["Ga", 0.0, 0.5, 0.4899], ["Ga", 0.1667, 0.8333, 0.4899], ["Ga", 0.0, 0.0, 0.4899], ["Ga", 0.1667, 0.3333, 0.4899], ["Ga", 0.3333, 0.6667, 0.4899], ["Ga", 0.3333, 0.1667, 0.4899], ["Ga", 0.5, 0.5, 0.4899], ["Ga", 0.6667, 0.8333, 0.4899], ["Ga", 0.5, 0.0, 0.4899], ["Ga", 0.6667, 0.3333, 0.4899], ["Ga", 0.8333, 0.6667, 0.4899], ["Ga", 0.8333, 0.1667, 0.4899], ["N", 0.1667, 0.6667, 0.4761], ["N", 0.3333, 1.0, 0.4761], ["N", 0.1667, 0.1667, 0.4761], ["N", 0.3333, 0.5, 0.4761], ["N", 0.5, 0.8333, 0.4761], ["N", 0.5, 0.3333, 0.4761], ["N", 0.6667, 0.6667, 0.4761], ["N", 0.8333, 1.0, 0.4761], ["N", 0.6667, 0.1667, 0.4761], ["N", 0.8333, 0.5, 0.4761], ["N", 0.0, 0.8333, 0.4761], ["N", 1.0, 0.3333, 0.4761], ["Ga", 0.1667, 0.6667, 0.4342], ["Ga", 0.3333, 1.0, 0.4342], ["Ga", 0.1667, 0.1667, 0.4342], ["Ga", 0.3333, 0.5, 0.4342], ["Ga", 0.5, 0.8333, 0.4342], ["Ga", 0.5, 0.3333, 0.4342], ["Ga", 0.6667, 0.6667, 0.4342], ["Ga", 0.8333, 1.0, 0.4342], ["Ga", 0.6667, 0.1667, 0.4342], ["Ga", 0.8333, 0.5, 0.4342], ["Ga", 0.0, 0.8333, 0.4342], ["Ga", 1.0, 0.3333, 0.4342], ["N", 0.0, 0.5, 0.4205], ["N", 0.1667, 0.8333, 0.4205], ["N", 0.0, 0.0, 0.4205], ["N", 0.1667, 0.3333, 0.4205], ["N", 0.3333, 0.6667, 0.4205], ["N", 0.3333, 0.1667, 0.4205], ["N", 0.5, 0.5, 0.4205], ["N", 0.6667, 0.8333, 0.4205], ["N", 0.5, 0.0, 0.4205], ["N", 0.6667, 0.3333, 0.4205], ["N", 0.8333, 0.6667, 0.4205], ["N", 0.8333, 0.1667, 0.4205], ["Ga", 0.0, 0.5, 0.3786], ["Ga", 0.1667, 0.8333, 0.3786], ["Ga", 0.0, 0.0, 0.3786], ["Ga", 0.1667, 0.3333, 0.3786], ["Ga", 0.3333, 0.6667, 0.3786], ["Ga", 0.3333, 0.1667, 0.3786], ["Ga", 0.5, 0.5, 0.3786], ["Ga", 0.6667, 0.8333, 0.3786], ["Ga", 0.5, 0.0, 0.3786], ["Ga", 0.6667, 0.3333, 0.3786], ["Ga", 0.8333, 0.6667, 0.3786], ["Ga", 0.8333, 0.1667, 0.3786], ["N", 0.1667, 0.6667, 0.3649], ["N", 0.3333, 1.0, 0.3649], ["N", 0.1667, 0.1667, 0.3649], ["N", 0.3333, 0.5, 0.3649], ["N", 0.5, 0.8333, 0.3649], ["N", 0.5, 0.3333, 0.3649], ["N", 0.6667, 0.6667, 0.3649], ["N", 0.8333, 1.0, 0.3649], ["N", 0.6667, 0.1667, 0.3649], ["N", 0.8333, 0.5, 0.3649], ["N", 0.0, 0.8333, 0.3649], ["N", 1.0, 0.3333, 0.3649], ["H", 0.3333, 1.0, 0.343], ["H", 0.1667, 0.1667, 0.343], ["H", 0.3333, 0.5, 0.343], ["H", 0.5, 0.8333, 0.343], ["H", 0.6667, 0.6667, 0.343], ["H", 0.6667, 0.1667, 0.343], ["H", 0.8333, 0.5, 0.343], ["H", 0.0, 0.8333, 0.343], ["H", 1.0, 0.3333, 0.343], ["Ga", 0.9992, 0.5026, 0.9996], ["Ga", 0.1662, 0.8353, 0.0026], ["Ga", 1.0, 0.005, 0.0011], ["Ga", 0.168, 0.3401, 0.998], ["Ga", 0.3331, 0.6693, 0.9989], ["Ga", 0.3321, 0.1716, 0.9982], ["Ga", 0.5037, 0.5023, 0.0039], ["Ga", 0.6667, 0.8319, 0.9973], ["Ga", 0.4995, 0.0074, 0.9961], ["Ga", 0.667, 0.3365, 0.0025], ["Ga", 0.8351, 0.6707, 0.0019], ["Ga", 0.8342, 0.17, 0.9993], ["N", 0.1662, 0.6677, 0.014], ["N", 0.334, 0.0047, 0.0127], ["N", 0.1683, 0.1734, 0.0133], ["N", 0.3342, 0.5035, 0.0135], ["N", 0.5011, 0.8392, 0.0105], ["N", 0.4982, 0.3307, 0.0149], ["N", 0.6694, 0.6717, 0.0151], ["N", 0.8298, 0.0005, 0.0127], ["N", 0.6664, 0.167, 0.0132], ["N", 0.8342, 0.5027, 0.0145], ["N", 0.0003, 0.8391, 0.0147], ["N", 0.0015, 0.337, 0.0136], ["Ga", 0.1667, 0.6662, 0.0557], ["Ga", 0.3347, 0.0016, 0.055], ["Ga", 0.1677, 0.1683, 0.0552], ["Ga", 0.3323, 0.5001, 0.0555], ["Ga", 0.5006, 0.8347, 0.0541], ["Ga", 0.4992, 0.3319, 0.0563], ["Ga", 0.6675, 0.6683, 0.0563], ["Ga", 0.8323, 0.9997, 0.0551], ["Ga", 0.6664, 0.1656, 0.0553], ["Ga", 0.834, 0.5003, 0.0561], ["Ga", 0.0, 0.8344, 0.0563], ["Ga", 0.0005, 0.3336, 0.0553], ["N", 0.0, 0.5, 0.0694], ["N", 0.1667, 0.8333, 0.0694], ["N", 0.0, 0.0, 0.0694], ["N", 0.1667, 0.3333, 0.0694], ["N", 0.3333, 0.6667, 0.0694], ["N", 0.3333, 0.1667, 0.0694], ["N", 0.5, 0.5, 0.0694], ["N", 0.6667, 0.8333, 0.0694], ["N", 0.5, 0.0, 0.0694], ["N", 0.6667, 0.3333, 0.0694], ["N", 0.8333, 0.6667, 0.0694], ["N", 0.8333, 0.1667, 0.0694], ["Ga", 0.0, 0.5, 0.1113], ["Ga", 0.1667, 0.8333, 0.1113], ["Ga", 0.0, 0.0, 0.1113], ["Ga", 0.1667, 0.3333, 0.1113], ["Ga", 0.3333, 0.6667, 0.1113], ["Ga", 0.3333, 0.1667, 0.1113], ["Ga", 0.5, 0.5, 0.1113], ["Ga", 0.6667, 0.8333, 0.1113], ["Ga", 0.5, 0.0, 0.1113], ["Ga", 0.6667, 0.3333, 0.1113], ["Ga", 0.8333, 0.6667, 0.1113], ["Ga", 0.8333, 0.1667, 0.1113], ["N", 0.1667, 0.6667, 0.125], ["N", 0.3333, 1.0, 0.125], ["N", 0.1667, 0.1667, 0.125], ["N", 0.3333, 0.5, 0.125], ["N", 0.5, 0.8333, 0.125], ["N", 0.5, 0.3333, 0.125], ["N", 0.6667, 0.6667, 0.125], ["N", 0.8333, 1.0, 0.125], ["N", 0.6667, 0.1667, 0.125], ["N", 0.8333, 0.5, 0.125], ["N", 0.0, 0.8333, 0.125], ["N", 1.0, 0.3333, 0.125], ["Ga", 0.1667, 0.6667, 0.1669], ["Ga", 0.3333, 1.0, 0.1669], ["Ga", 0.1667, 0.1667, 0.1669], ["Ga", 0.3333, 0.5, 0.1669], ["Ga", 0.5, 0.8333, 0.1669], ["Ga", 0.5, 0.3333, 0.1669], ["Ga", 0.6667, 0.6667, 0.1669], ["Ga", 0.8333, 1.0, 0.1669], ["Ga", 0.6667, 0.1667, 0.1669], ["Ga", 0.8333, 0.5, 0.1669], ["Ga", 0.0, 0.8333, 0.1669], ["Ga", 1.0, 0.3333, 0.1669], ["N", 0.0, 0.5, 0.1807], ["N", 0.1667, 0.8333, 0.1807], ["N", 0.0, 0.0, 0.1807], ["N", 0.1667, 0.3333, 0.1807], ["N", 0.3333, 0.6667, 0.1807], ["N", 0.3333, 0.1667, 0.1807], ["N", 0.5, 0.5, 0.1807], ["N", 0.6667, 0.8333, 0.1807], ["N", 0.5, 0.0, 0.1807], ["N", 0.6667, 0.3333, 0.1807], ["N", 0.8333, 0.6667, 0.1807], ["N", 0.8333, 0.1667, 0.1807], ["Ga", 0.0, 0.5, 0.2226], ["Ga", 0.1667, 0.8333, 0.2226], ["Ga", 0.0, 0.0, 0.2226], ["Ga", 0.1667, 0.3333, 0.2226], ["Ga", 0.3333, 0.6667, 0.2226], ["Ga", 0.3333, 0.1667, 0.2226], ["Ga", 0.5, 0.5, 0.2226], ["Ga", 0.6667, 0.8333, 0.2226], ["Ga", 0.5, 0.0, 0.2226], ["Ga", 0.6667, 0.3333, 0.2226], ["Ga", 0.8333, 0.6667, 0.2226], ["Ga", 0.8333, 0.1667, 0.2226], ["N", 0.1667, 0.6667, 0.2363], ["N", 0.3333, 1.0, 0.2363], ["N", 0.1667, 0.1667, 0.2363], ["N", 0.3333, 0.5, 0.2363], ["N", 0.5, 0.8333, 0.2363], ["N", 0.5, 0.3333, 0.2363], ["N", 0.6667, 0.6667, 0.2363], ["N", 0.8333, 1.0, 0.2363], ["N", 0.6667, 0.1667, 0.2363], ["N", 0.8333, 0.5, 0.2363], ["N", 0.0, 0.8333, 0.2363], ["N", 1.0, 0.3333, 0.2363], ["H", 0.3333, 1.0, 0.2582], ["H", 0.1667, 0.1667, 0.2582], ["H", 0.3333, 0.5, 0.2582], ["H", 0.5, 0.8333, 0.2582], ["H", 0.6667, 0.6667, 0.2582], ["H", 0.6667, 0.1667, 0.2582], ["H", 0.8333, 0.5, 0.2582], ["H", 0.0, 0.8333, 0.2582], ["H", 1.0, 0.3333, 0.2582], ["O", 0.8622, 0.3622, 0.6842], ["O", 0.6302, 0.1675, 0.8459], ["O", 0.0431, 0.8661, 0.9171], ["Zn", 0.8991, 0.7861, 0.8892], ["O", 0.5485, 0.4858, 0.7445], ["O", 0.4966, 0.525, 0.9148], ["O", 0.2649, 0.4198, 0.7413], ["O", 0.702, 0.7331, 0.7149], ["N", 0.4876, 0.1133, 0.7678], ["Zn", 0.5018, 0.6946, 0.8666], ["N", 0.7566, 0.2334, 0.7868], ["O", 0.8054, 0.3108, 0.9046], ["Ti", 0.6177, 0.8358, 0.7232], ["Zn", 0.0161, 0.8315, 0.6618], ["O", 0.9895, 0.4773, 0.7831], ["O", 0.8577, 0.6669, 0.6412], ["O", 0.7295, 0.957, 0.7521], ["N", 0.3349, 0.1875, 0.9557], ["Ti", 0.1737, 0.1624, 0.6613], ["Zn", 0.7898, 0.8519, 0.8412], ["O", 0.8281, 0.0144, 0.8139], ["Ti", 0.8262, 0.031, 0.6611], ["N", 0.7614, 0.6213, 0.9095], ["O", 0.2653, 0.8272, 0.7886], ["O", 0.9985, 0.3419, 0.7333], ["O", 0.6249, 0.3746, 0.8028], ["O", 0.4676, 0.1761, 0.6867], ["Ti", 0.6076, 0.4791, 0.8907], ["Ti", 0.4956, 0.8523, 0.6669], ["Ti", 0.3365, 0.7487, 0.7645], ["O", 0.3215, 0.6627, 0.868], ["O", 0.2712, 0.2937, 0.689], ["O", 0.5746, 0.9652, 0.8021], ["O", 0.0635, 0.1333, 0.7337], ["Ti", 0.0828, 0.1184, 0.772], ["Ti", 0.005, 0.1776, 0.9427], ["N", 0.0891, 0.2837, 0.789], ["Ti", 0.3436, 0.0256, 0.662], ["O", 0.0154, 0.9347, 0.7858], ["O", 0.4778, 0.8942, 0.7402], ["Ti", 0.1537, 0.6158, 0.8781], ["O", 0.5407, 0.5433, 0.857], ["O", 0.1619, 0.4556, 0.6846], ["Ti", 0.5395, 0.1708, 0.8094], ["O", 0.4962, 0.05, 0.9569], ["Ti", 0.6584, 0.6383, 0.9427], ["Zn", 0.1638, 0.6754, 0.6586], ["O", 0.304, 0.648, 0.9597], ["Ti", 0.1186, 0.452, 0.7664], ["O", 0.4777, 0.4785, 0.646], ["Ti", 0.157, 0.5276, 0.9396], ["O", 0.6792, 0.1526, 0.7259], ["O", 0.9766, 0.4723, 0.8602], ["Zn", 0.6705, 0.8513, 0.7883], ["Ti", 0.0051, 0.7121, 0.939], ["O", 0.2883, 0.577, 0.7852], ["Ti", 0.7791, 0.3264, 0.8661], ["O", 0.0139, 0.0345, 0.9611], ["Ti", 0.1338, 0.2941, 0.7138], ["Zn", 0.2545, 0.8818, 0.8301], ["N", 0.9042, 0.776, 0.8489], ["Ti", 0.0375, 0.2921, 0.8761], ["O", 0.6517, 0.3556, 0.64], ["O", 0.4688, 0.7134, 0.6916], ["O", 0.5395, 0.2956, 0.9063], ["Ti", 0.7098, 0.5782, 0.7258], ["O", 0.8518, 0.6873, 0.7529], ["O", 0.8404, 0.173, 0.6396], ["Ti", 0.8279, 0.3337, 0.9433], ["Ti", 0.6319, 0.0679, 0.764], ["O", 0.1404, 0.8305, 0.9632], ["Ti", 0.5252, 0.346, 0.6646], ["O", 0.1268, 0.7343, 0.8525], ["O", 0.1917, 0.6427, 0.7417], ["O", 0.8829, 0.5982, 0.8059], ["O", 0.1709, 0.3129, 0.8539], ["O", 0.1308, 0.4486, 0.9013], ["Ti", 0.7982, 0.417, 0.7817], ["N", 0.6978, 0.7019, 0.8036], ["O", 0.5306, 0.4919, 0.9655], ["Zn", 0.1347, 0.7636, 0.7202], ["O", 0.6691, 0.7923, 0.9583], ["Ti", 0.2969, 0.0186, 0.7753], ["N", 0.336, 0.1826, 0.641], ["O", 0.6728, 0.3309, 0.9614], ["N", 0.1662, 0.3525, 0.9554], ["O", 0.3451, 0.6895, 0.6426], ["O", 0.0069, 0.1614, 0.9039], ["Zn", 0.1688, 0.0138, 0.9438], ["Ti", 0.872, 0.5381, 0.6671], ["Zn", 0.3587, 0.534, 0.6691], ["O", 0.3697, 0.894, 0.6862], ["O", 0.1368, 0.3047, 0.6383], ["N", 0.0127, 0.6753, 0.6883], ["O", 0.2602, 0.1701, 0.7736], ["Ti", 0.421, 0.5146, 0.7646], ["O", 0.8723, 0.2123, 0.8517], ["Ti", 0.8281, 0.3185, 0.7218], ["O", 0.6661, 0.8806, 0.6403], ["Zn", 0.2418, 0.3539, 0.8169], ["Zn", 0.4392, 0.0457, 0.7211], ["N", 0.0028, 0.5003, 0.6407], ["Zn", 0.9111, 0.2213, 0.8062], ["Ti", 0.8786, 0.7514, 0.7886], ["O", 0.2435, 0.9385, 0.7381], ["O", 0.7784, 0.432, 0.742], ["O", 0.6782, 0.9631, 0.6895], ["Ti", 0.0158, 0.355, 0.6605], ["O", 0.186, 0.851, 0.6394], ["N", 0.7327, 0.4657, 0.8567], ["Ti", 0.6077, 0.5227, 0.8219], ["O", 0.972, 0.9979, 0.6424], ["O", 0.1251, 0.6674, 0.9148], ["Ti", 0.5026, 0.2044, 0.9417], ["O", 0.1673, 0.0073, 0.6786], ["Zn", 0.3533, 0.3799, 0.943], ["Ti", 0.6931, 0.0279, 0.8374], ["O", 0.5054, 0.7015, 0.7568], ["N", 0.8551, 0.1935, 0.9581], ["O", 0.4789, 0.9978, 0.6397], ["N", 0.3566, 0.0679, 0.8173], ["N", 0.6479, 0.8793, 0.8596], ["O", 0.9857, 0.1742, 0.6832], ["N", 0.9876, 0.503, 0.9576], ["Ti", 0.9207, 0.6206, 0.845], ["O", 0.8406, 0.6693, 0.9621], ["O", 0.4314, 0.4548, 0.8027], ["O", 0.6859, 0.4841, 0.6894]]}, "structure_after_r2scan": {"lattice_angstrom": [[9.567, 5.524, 0.0], [-9.567, 5.524, 0.0], [0.0, 0.0, 46.673]], "sites_fractional": [["Ga", 0.9995, 0.499, 0.6005], ["Ga", 0.17, 0.8346, 0.6005], ["Ga", 0.9953, 0.9973, 0.6011], ["Ga", 0.1635, 0.3289, 0.5996], ["Ga", 0.3343, 0.6683, 0.6021], ["Ga", 0.3349, 0.1676, 0.6003], ["Ga", 0.4971, 0.496, 0.6051], ["Ga", 0.6651, 0.8355, 0.6014], ["Ga", 0.4984, 0.9991, 0.6006], ["Ga", 0.6654, 0.334, 0.6002], ["Ga", 0.8346, 0.6643, 0.6025], ["Ga", 0.8329, 0.1669, 0.5995], ["N", 0.1681, 0.6666, 0.5873], ["N", 0.3342, 0.0014, 0.5864], ["N", 0.1642, 0.1618, 0.587], ["N", 0.3338, 0.4996, 0.5891], ["N", 0.4987, 0.8324, 0.587], ["N", 0.5, 0.3364, 0.5872], ["N", 0.6649, 0.665, 0.5902], ["N", 0.8321, 0.9994, 0.5868], ["N", 0.6657, 0.1669, 0.5876], ["N", 0.8326, 0.4992, 0.587], ["N", 0.9996, 0.8327, 0.5881], ["N", 0.999, 0.3323, 0.5862], ["Ga", 0.1673, 0.6667, 0.5457], ["Ga", 0.3335, 0.0003, 0.5452], ["Ga", 0.1662, 0.1655, 0.5454], ["Ga", 0.3344, 0.5006, 0.5464], ["Ga", 0.4996, 0.8331, 0.5456], ["Ga", 0.4999, 0.3344, 0.5457], ["Ga", 0.666, 0.6657, 0.5469], ["Ga", 0.8333, 0.9997, 0.5453], ["Ga", 0.6663, 0.1667, 0.5455], ["Ga", 0.8334, 0.5002, 0.5455], ["Ga", 0.9999, 0.8332, 0.546], ["Ga", 1.0, 0.3335, 0.545], ["N", 0.0, 0.5, 0.5318], ["N", 0.1667, 0.8333, 0.5318], ["N", 0.0, 0.0, 0.5318], ["N", 0.1667, 0.3333, 0.5318], ["N", 0.3333, 0.6667, 0.5318], ["N", 0.3333, 0.1667, 0.5318], ["N", 0.5, 0.5, 0.5318], ["N", 0.6667, 0.8333, 0.5318], ["N", 0.5, 0.0, 0.5318], ["N", 0.6667, 0.3333, 0.5318], ["N", 0.8333, 0.6667, 0.5318], ["N", 0.8333, 0.1667, 0.5318], ["Ga", 0.0, 0.5, 0.4899], ["Ga", 0.1667, 0.8333, 0.4899], ["Ga", 0.0, 0.0, 0.4899], ["Ga", 0.1667, 0.3333, 0.4899], ["Ga", 0.3333, 0.6667, 0.4899], ["Ga", 0.3333, 0.1667, 0.4899], ["Ga", 0.5, 0.5, 0.4899], ["Ga", 0.6667, 0.8333, 0.4899], ["Ga", 0.5, 0.0, 0.4899], ["Ga", 0.6667, 0.3333, 0.4899], ["Ga", 0.8333, 0.6667, 0.4899], ["Ga", 0.8333, 0.1667, 0.4899], ["N", 0.1667, 0.6667, 0.4761], ["N", 0.3333, 1.0, 0.4761], ["N", 0.1667, 0.1667, 0.4761], ["N", 0.3333, 0.5, 0.4761], ["N", 0.5, 0.8333, 0.4761], ["N", 0.5, 0.3333, 0.4761], ["N", 0.6667, 0.6667, 0.4761], ["N", 0.8333, 1.0, 0.4761], ["N", 0.6667, 0.1667, 0.4761], ["N", 0.8333, 0.5, 0.4761], ["N", 0.0, 0.8333, 0.4761], ["N", 1.0, 0.3333, 0.4761], ["Ga", 0.1667, 0.6667, 0.4342], ["Ga", 0.3333, 1.0, 0.4342], ["Ga", 0.1667, 0.1667, 0.4342], ["Ga", 0.3333, 0.5, 0.4342], ["Ga", 0.5, 0.8333, 0.4342], ["Ga", 0.5, 0.3333, 0.4342], ["Ga", 0.6667, 0.6667, 0.4342], ["Ga", 0.8333, 1.0, 0.4342], ["Ga", 0.6667, 0.1667, 0.4342], ["Ga", 0.8333, 0.5, 0.4342], ["Ga", 0.0, 0.8333, 0.4342], ["Ga", 1.0, 0.3333, 0.4342], ["N", 0.0, 0.5, 0.4205], ["N", 0.1667, 0.8333, 0.4205], ["N", 0.0, 0.0, 0.4205], ["N", 0.1667, 0.3333, 0.4205], ["N", 0.3333, 0.6667, 0.4205], ["N", 0.3333, 0.1667, 0.4205], ["N", 0.5, 0.5, 0.4205], ["N", 0.6667, 0.8333, 0.4205], ["N", 0.5, 0.0, 0.4205], ["N", 0.6667, 0.3333, 0.4205], ["N", 0.8333, 0.6667, 0.4205], ["N", 0.8333, 0.1667, 0.4205], ["Ga", 0.0, 0.5, 0.3786], ["Ga", 0.1667, 0.8333, 0.3786], ["Ga", 0.0, 0.0, 0.3786], ["Ga", 0.1667, 0.3333, 0.3786], ["Ga", 0.3333, 0.6667, 0.3786], ["Ga", 0.3333, 0.1667, 0.3786], ["Ga", 0.5, 0.5, 0.3786], ["Ga", 0.6667, 0.8333, 0.3786], ["Ga", 0.5, 0.0, 0.3786], ["Ga", 0.6667, 0.3333, 0.3786], ["Ga", 0.8333, 0.6667, 0.3786], ["Ga", 0.8333, 0.1667, 0.3786], ["N", 0.1667, 0.6667, 0.3649], ["N", 0.3333, 1.0, 0.3649], ["N", 0.1667, 0.1667, 0.3649], ["N", 0.3333, 0.5, 0.3649], ["N", 0.5, 0.8333, 0.3649], ["N", 0.5, 0.3333, 0.3649], ["N", 0.6667, 0.6667, 0.3649], ["N", 0.8333, 1.0, 0.3649], ["N", 0.6667, 0.1667, 0.3649], ["N", 0.8333, 0.5, 0.3649], ["N", 0.0, 0.8333, 0.3649], ["N", 1.0, 0.3333, 0.3649], ["H", 0.3333, 1.0, 0.343], ["H", 0.1667, 0.1667, 0.343], ["H", 0.3333, 0.5, 0.343], ["H", 0.5, 0.8333, 0.343], ["H", 0.6667, 0.6667, 0.343], ["H", 0.6667, 0.1667, 0.343], ["H", 0.8333, 0.5, 0.343], ["H", 0.0, 0.8333, 0.343], ["H", 1.0, 0.3333, 0.343], ["Ga", 0.9998, 0.4999, 0.9994], ["Ga", 0.1645, 0.8303, 0.0014], ["Ga", 0.0008, 0.0024, 0.0012], ["Ga", 0.1655, 0.3366, 0.9991], ["Ga", 0.3331, 0.6664, 0.9991], ["Ga", 0.3324, 0.1664, 0.9992], ["Ga", 0.5046, 0.5016, 0.0019], ["Ga", 0.6688, 0.8302, 0.9973], ["Ga", 0.5004, 0.0045, 0.9966], ["Ga", 0.6684, 0.3346, 0.0025], ["Ga", 0.837, 0.6694, 0.0025], ["Ga", 0.8343, 0.1681, 0.9995], ["N", 0.1668, 0.6646, 0.014], ["N", 0.3338, 1.0, 0.0129], ["N", 0.1691, 0.1707, 0.0138], ["N", 0.3357, 0.5011, 0.0135], ["N", 0.5024, 0.8366, 0.0106], ["N", 0.4998, 0.3314, 0.0142], ["N", 0.6686, 0.6681, 0.0147], ["N", 0.8309, 0.9988, 0.0129], ["N", 0.6665, 0.1651, 0.0136], ["N", 0.8351, 0.5005, 0.0146], ["N", 0.0012, 0.8375, 0.0151], ["N", 0.0004, 0.3347, 0.0142], ["Ga", 0.1665, 0.6658, 0.0556], ["Ga", 0.3341, 0.0004, 0.055], ["Ga", 0.1675, 0.1678, 0.0554], ["Ga", 0.3329, 0.4999, 0.0553], ["Ga", 0.5007, 0.8344, 0.0541], ["Ga", 0.4994, 0.3326, 0.0559], ["Ga", 0.6669, 0.6675, 0.056], ["Ga", 0.8324, 0.9995, 0.0551], ["Ga", 0.6664, 0.1654, 0.0553], ["Ga", 0.8342, 0.5, 0.0561], ["Ga", 0.0004, 0.8343, 0.0563], ["Ga", 0.0002, 0.3337, 0.0555], ["N", 0.0, 0.5, 0.0694], ["N", 0.1667, 0.8333, 0.0694], ["N", 0.0, 0.0, 0.0694], ["N", 0.1667, 0.3333, 0.0694], ["N", 0.3333, 0.6667, 0.0694], ["N", 0.3333, 0.1667, 0.0694], ["N", 0.5, 0.5, 0.0694], ["N", 0.6667, 0.8333, 0.0694], ["N", 0.5, 0.0, 0.0694], ["N", 0.6667, 0.3333, 0.0694], ["N", 0.8333, 0.6667, 0.0694], ["N", 0.8333, 0.1667, 0.0694], ["Ga", 0.0, 0.5, 0.1113], ["Ga", 0.1667, 0.8333, 0.1113], ["Ga", 0.0, 0.0, 0.1113], ["Ga", 0.1667, 0.3333, 0.1113], ["Ga", 0.3333, 0.6667, 0.1113], ["Ga", 0.3333, 0.1667, 0.1113], ["Ga", 0.5, 0.5, 0.1113], ["Ga", 0.6667, 0.8333, 0.1113], ["Ga", 0.5, 0.0, 0.1113], ["Ga", 0.6667, 0.3333, 0.1113], ["Ga", 0.8333, 0.6667, 0.1113], ["Ga", 0.8333, 0.1667, 0.1113], ["N", 0.1667, 0.6667, 0.125], ["N", 0.3333, 1.0, 0.125], ["N", 0.1667, 0.1667, 0.125], ["N", 0.3333, 0.5, 0.125], ["N", 0.5, 0.8333, 0.125], ["N", 0.5, 0.3333, 0.125], ["N", 0.6667, 0.6667, 0.125], ["N", 0.8333, 1.0, 0.125], ["N", 0.6667, 0.1667, 0.125], ["N", 0.8333, 0.5, 0.125], ["N", 0.0, 0.8333, 0.125], ["N", 1.0, 0.3333, 0.125], ["Ga", 0.1667, 0.6667, 0.1669], ["Ga", 0.3333, 1.0, 0.1669], ["Ga", 0.1667, 0.1667, 0.1669], ["Ga", 0.3333, 0.5, 0.1669], ["Ga", 0.5, 0.8333, 0.1669], ["Ga", 0.5, 0.3333, 0.1669], ["Ga", 0.6667, 0.6667, 0.1669], ["Ga", 0.8333, 1.0, 0.1669], ["Ga", 0.6667, 0.1667, 0.1669], ["Ga", 0.8333, 0.5, 0.1669], ["Ga", 0.0, 0.8333, 0.1669], ["Ga", 1.0, 0.3333, 0.1669], ["N", 0.0, 0.5, 0.1807], ["N", 0.1667, 0.8333, 0.1807], ["N", 0.0, 0.0, 0.1807], ["N", 0.1667, 0.3333, 0.1807], ["N", 0.3333, 0.6667, 0.1807], ["N", 0.3333, 0.1667, 0.1807], ["N", 0.5, 0.5, 0.1807], ["N", 0.6667, 0.8333, 0.1807], ["N", 0.5, 0.0, 0.1807], ["N", 0.6667, 0.3333, 0.1807], ["N", 0.8333, 0.6667, 0.1807], ["N", 0.8333, 0.1667, 0.1807], ["Ga", 0.0, 0.5, 0.2226], ["Ga", 0.1667, 0.8333, 0.2226], ["Ga", 0.0, 0.0, 0.2226], ["Ga", 0.1667, 0.3333, 0.2226], ["Ga", 0.3333, 0.6667, 0.2226], ["Ga", 0.3333, 0.1667, 0.2226], ["Ga", 0.5, 0.5, 0.2226], ["Ga", 0.6667, 0.8333, 0.2226], ["Ga", 0.5, 0.0, 0.2226], ["Ga", 0.6667, 0.3333, 0.2226], ["Ga", 0.8333, 0.6667, 0.2226], ["Ga", 0.8333, 0.1667, 0.2226], ["N", 0.1667, 0.6667, 0.2363], ["N", 0.3333, 1.0, 0.2363], ["N", 0.1667, 0.1667, 0.2363], ["N", 0.3333, 0.5, 0.2363], ["N", 0.5, 0.8333, 0.2363], ["N", 0.5, 0.3333, 0.2363], ["N", 0.6667, 0.6667, 0.2363], ["N", 0.8333, 1.0, 0.2363], ["N", 0.6667, 0.1667, 0.2363], ["N", 0.8333, 0.5, 0.2363], ["N", 0.0, 0.8333, 0.2363], ["N", 1.0, 0.3333, 0.2363], ["H", 0.3333, 1.0, 0.2582], ["H", 0.1667, 0.1667, 0.2582], ["H", 0.3333, 0.5, 0.2582], ["H", 0.5, 0.8333, 0.2582], ["H", 0.6667, 0.6667, 0.2582], ["H", 0.6667, 0.1667, 0.2582], ["H", 0.8333, 0.5, 0.2582], ["H", 0.0, 0.8333, 0.2582], ["H", 1.0, 0.3333, 0.2582], ["O", 0.8687, 0.3551, 0.6844], ["O", 0.6491, 0.1491, 0.8465], ["O", 0.0565, 0.8638, 0.9169], ["Zn", 0.9319, 0.7844, 0.8873], ["O", 0.5644, 0.4739, 0.7456], ["O", 0.5775, 0.5922, 0.9077], ["O", 0.2731, 0.4045, 0.7405], ["O", 0.704, 0.7159, 0.7148], ["N", 0.4973, 0.0963, 0.7681], ["Zn", 0.5311, 0.6801, 0.8759], ["N", 0.7724, 0.2135, 0.7859], ["O", 0.8155, 0.2907, 0.9047], ["Ti", 0.6178, 0.8181, 0.7222], ["Zn", 0.0194, 0.8198, 0.663], ["O", 0.0008, 0.4567, 0.787], ["O", 0.8626, 0.6597, 0.6414], ["O", 0.7336, 0.9407, 0.7514], ["N", 0.3381, 0.1775, 0.9569], ["Ti", 0.1795, 0.1557, 0.6604], ["Zn", 0.7946, 0.8226, 0.8397], ["O", 0.8353, 0.9888, 0.8132], ["Ti", 0.8328, 0.0262, 0.6612], ["N", 0.8192, 0.6051, 0.9118], ["O", 0.2757, 0.8088, 0.7886], ["O", 0.0053, 0.327, 0.7341], ["O", 0.6389, 0.3509, 0.804], ["O", 0.4697, 0.1685, 0.6869], ["Ti", 0.6608, 0.4821, 0.889], ["Ti", 0.5044, 0.8473, 0.6663], ["Ti", 0.3415, 0.7286, 0.764], ["O", 0.3504, 0.6594, 0.8732], ["O", 0.2741, 0.2838, 0.6881], ["O", 0.5858, 0.9547, 0.8027], ["O", 0.0761, 0.1188, 0.733], ["Ti", 0.0995, 0.1034, 0.7712], ["Ti", 0.0025, 0.1693, 0.943], ["N", 0.1011, 0.2644, 0.7887], ["Ti", 0.3464, 0.0156, 0.6628], ["O", 0.0323, 0.921, 0.7857], ["O", 0.4829, 0.8766, 0.7399], ["Ti", 0.1772, 0.6026, 0.8792], ["O", 0.5745, 0.5267, 0.8552], ["O", 0.1659, 0.4476, 0.6845], ["Ti", 0.552, 0.1421, 0.81], ["O", 0.5017, 0.0473, 0.9574], ["Ti", 0.6744, 0.6427, 0.9422], ["Zn", 0.1666, 0.6637, 0.659], ["O", 0.3074, 0.6415, 0.96], ["Ti", 0.1248, 0.4349, 0.7674], ["O", 0.4802, 0.47, 0.6458], ["Ti", 0.1603, 0.5235, 0.9398], ["O", 0.6874, 0.1396, 0.7256], ["O", 0.0081, 0.4399, 0.8615], ["Zn", 0.6773, 0.8351, 0.7874], ["Ti", 0.9924, 0.6895, 0.9364], ["O", 0.2969, 0.5588, 0.7851], ["Ti", 0.8045, 0.3029, 0.8657], ["O", 0.0173, 0.0308, 0.9616], ["Ti", 0.1374, 0.28, 0.7141], ["Zn", 0.2697, 0.8591, 0.8296], ["N", 0.9182, 0.7555, 0.848], ["Ti", 0.0595, 0.2897, 0.8755], ["O", 0.6547, 0.3457, 0.6399], ["O", 0.4724, 0.7049, 0.691], ["O", 0.5592, 0.3092, 0.9079], ["Ti", 0.722, 0.5674, 0.7254], ["O", 0.8752, 0.682, 0.7499], ["O", 0.8444, 0.1681, 0.6396], ["Ti", 0.8268, 0.3278, 0.9429], ["Ti", 0.6443, 0.052, 0.7631], ["O", 0.1331, 0.8175, 0.9632], ["Ti", 0.5267, 0.3346, 0.6643], ["O", 0.1425, 0.7064, 0.8509], ["O", 0.1914, 0.6226, 0.7424], ["O", 0.8878, 0.5839, 0.8044], ["O", 0.1958, 0.3069, 0.8546], ["O", 0.1563, 0.4415, 0.9035], ["Ti", 0.8081, 0.3951, 0.7825], ["N", 0.7095, 0.6867, 0.801], ["O", 0.5218, 0.4956, 0.962], ["Zn", 0.1249, 0.7412, 0.7227], ["O", 0.6782, 0.7908, 0.9587], ["Ti", 0.3081, 0.0026, 0.7757], ["N", 0.3421, 0.1748, 0.6409], ["O", 0.6712, 0.3253, 0.9618], ["N", 0.1598, 0.3431, 0.9573], ["O", 0.3486, 0.682, 0.6426], ["O", 0.0169, 0.1585, 0.9048], ["Zn", 0.1708, 0.9983, 0.945], ["Ti", 0.8741, 0.528, 0.6673], ["Zn", 0.361, 0.5258, 0.6687], ["O", 0.3809, 0.8923, 0.6866], ["O", 0.139, 0.2953, 0.6384], ["N", 0.0124, 0.6632, 0.6891], ["O", 0.2769, 0.157, 0.7735], ["Ti", 0.429, 0.4977, 0.7637], ["O", 0.8913, 0.1871, 0.8515], ["Ti", 0.8361, 0.3063, 0.7219], ["O", 0.6681, 0.8754, 0.64], ["Zn", 0.2533, 0.3389, 0.8165], ["Zn", 0.4411, 0.0262, 0.7219], ["N", 0.0066, 0.4915, 0.6406], ["Zn", 0.9221, 0.1946, 0.806], ["Ti", 0.8909, 0.7379, 0.7863], ["O", 0.2455, 0.9184, 0.7392], ["O", 0.7913, 0.4194, 0.7431], ["O", 0.6823, 0.951, 0.6893], ["Ti", 0.0183, 0.3479, 0.6608], ["O", 0.1891, 0.8407, 0.6399], ["N", 0.769, 0.4502, 0.8582], ["Ti", 0.6185, 0.5051, 0.819], ["O", 0.9747, 0.9931, 0.6421], ["O", 0.1287, 0.653, 0.9142], ["Ti", 0.5046, 0.1973, 0.9414], ["O", 0.1704, 0.9991, 0.678], ["Zn", 0.3359, 0.3529, 0.9485], ["Ti", 0.7076, 0.0056, 0.8381], ["O", 0.5092, 0.6835, 0.7556], ["N", 0.8523, 0.1887, 0.9587], ["O", 0.4812, 0.9888, 0.6397], ["N", 0.3697, 0.0466, 0.8182], ["N", 0.662, 0.858, 0.8601], ["O", 0.9844, 0.1646, 0.6838], ["N", 0.9872, 0.4955, 0.9576], ["Ti", 0.9417, 0.608, 0.8431], ["O", 0.8394, 0.6635, 0.9633], ["O", 0.4422, 0.4386, 0.8018], ["O", 0.6917, 0.4713, 0.6894]]}, "definitions": "The barrier for holes is the channel's valence edge less the insulator's, and that for electrons is the insulator's conduction edge less the channel's. By our own rule, the glass's valence edge passes over one filled level for every 20 anions, which in oxides usually puts it 0.2 to 0.7 eV under the highest, and with nitrogen can put it further. Its conduction edge passes over up to as many empty levels that are spread over fewer than ten atoms.", "run_times": ["r²SCAN and HSE06 on the channel's crystal (4 atoms): 11 s on 16 vCPUs (Intel Xeon).", "melt, quench and vibrations of the glass with PET-MAD, 6 runs (112 atoms): 2,513 to 3,206 s each on 4 vCPUs (AMD EPYC).", "r²SCAN relaxation of the glass in the DFT code, 6 runs (112 atoms): 380 to 791 s each on 16 vCPUs (Intel Xeon).", "levels of the glass in the DFT code, once with HSE06 and twice with dielectric-dependent PBE0, 6 runs (112 atoms): 504 to 1,305 s each on 16 vCPUs (Intel Xeon).", "melt and quench of the insulator on the channel with PET-MAD, 10 runs (296 atoms): 675 to 3,005 s each on 16 vCPUs (AMD EPYC, Intel Xeon).", "r²SCAN relaxation of the stack in the DFT code, 10 runs (386 atoms): 637 to 1,239 s each on 16 vCPUs (Intel Xeon)."]}